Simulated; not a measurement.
{"property": "core-level binding energies and their shifts (XPS)", "surface": "Ir(111), with a quarter layer of O in fcc hollows (2×2)", "species": "SiH3Cl (chlorosilane), after a reaction on the surface. It is split into ClSi (bonded to the surface's Ir and O), 2 × H (bonded to the surface's Ir) and OH (with O from the slab, with no bond to the surface). Within the adsorbate 3 Si–H bonds opened. Within the slab 3 Ir–O bonds opened.", "structure_from": "r²SCAN+rVV10 in our DFT code relaxed it, after a search with a learned potential. That search was for the whole adsorbate and met this product on the way, so other products may lie lower, and the barrier to it wasn't calculated. In that functional it lies at -4.43 eV from the clean slab and the free adsorbate.", "series": ["Core levels of the products of the adsorption of the chlorosilanes on Ir(111), with a quarter layer of O in fcc hollows (2×2), changing the number of Cl"], "slab": "The slab was cut from the bulk crystal, with 4 atomic layers. The lowest 2 are held at the bulk's places. Here its cell has 64 Ir, 4 O, Si, 3 H and Cl in all, on 1.02 nm², which makes 0.98 of the added species per nm².", "definition": "A binding energy is the energy that takes one electron out of that atom's core shell, with the other electrons relaxed and the nuclei held, as in the main line of an X-ray photoelectron spectrum (XPS). It counts from the Fermi level. For a shift from a gas, the clean face's work function is added. A shift is this line less the other, so that a positive one is a higher binding energy. Its initial-state part is the change in the depth of the shell's Kohn–Sham level without a hole, and its final-state part is the rest, which is negative where the hole is better screened. Satellites, multiplets and vibrations are left out.", "method": "Plane-wave PAW DFT in VASP 6.6.1, in r²SCAN, RPBE and PBEsol, all on that one structure, with a cutoff of 450 eV, real-space projectors, Gaussian smearing of 0.15 eV, a shifted 3×3 mesh, and the Coulomb kernel cut off across the vacuum. The PAW files are Ir, O, Si_GW, H and Cl_GW. Each energy is the difference of two self-consistent total energies, with and without the hole (ΔSCF). The hole is spherical and has no spin, and the rest of the core is frozen. The runs have no spin. The electron goes to the Fermi level. Our own classical correction, for a charge and its mirror image with the calculated dipole, takes out the repulsion of the hole's periodic images. Charges are Bader's, from critic2, and count the hole's own. They're only a rough guide to a shift, since a hole makes its atom's basin swell, and the border between two atoms of one element moves easily. So a species' gain of Bader electrons overstates what the hole draws from the slab, most of all where its atom is bonded to the surface. A bond here is a distance within about 0.4 Å of the sum of two covalent radii. For H that is 0.3 Å, so a line's fragment may be named without an H that bridges to the surface.", "scale": "The calculation gives only differences, so each functional is made to match one measured line of each element, which no shift depends on: Si 2p3/2 at 107.1 eV in SiH4 gas (our estimate from the 107.3 eV that Ozaki et al., 2016 give for Si 2p, which we take for the doublet's centre); Cl 2p3/2 at 207.39 eV in HCl gas (as given by Beach, 1985); Ir 4f7/2 at 60.8 eV from the Fermi level in iridium (as given by the X-Ray Data Booklet); O 1s at 539.9 eV in H2O gas (as given by Ozaki et al., 2016).", "known_errors": "Our lab check was on faces of metals, clean and with atoms or small molecules. r²SCAN missed 19 measured shifts of the substrate's own top atoms by 0.07 eV on average, or 20% of their mean size (RPBE by 0.06 eV and PBEsol by 0.06 eV), and by 0.1 at most, and had the right sign in 15 of the 15 of 0.2 eV or more. It missed 34 binding energies by 0.20 eV on average, or 0.05% (RPBE by 0.26 eV and PBEsol by 0.27 eV), and by 0.7 at most. In a change of those from one species or surface to another it missed by 0.29 eV, or 23% of the changes' mean size. That met our own marks. It had no case like this one, with such a species on this sort of substrate, so these values' errors may be larger. On the molecules by which we chose the PAW files, r²SCAN's shifts differed on average from those of all-electron PySCF, whose whole core relaxes, by 0.18 eV for Si (7%; 6 molecules; 0.11 eV in the final-state part alone), 0.09 eV for Cl (3%; 7 molecules; 0.03 eV in the final-state part alone) and 0.03 eV for O (2%; 8 molecules; 0.05 eV in the final-state part alone). No all-electron calculation has tested the frozen core of Ir. In tests on Al, Cu or Ru, a line moved by 0.02 eV on average and 0.07 at most with the holes twice as far apart, at the same coverage (6 holes, in PBEsol); by 0.01 eV on average and 0.02 at most with a finer k-mesh (6 holes, in PBEsol); by 0.04 eV on average and 0.14 at most with a cutoff of 600 eV and exact projectors (6 holes, in r²SCAN). At the top of a tall species the holes' distance moved one by 0.11 eV. No thicker slab of a metal was tested. No shift of a surface species from a free molecule was checked against measurements, and such a one also has the error of the face's vacuum level. The lines are for this coverage, and include the field of the species in the other cells. In three PBEsol tests outside metals, a quarter of the coverage moved a line by 0.14 to 0.37 eV, or 14 to 27% of the species' change to the vacuum level. A line also depends on its structure: bonds 0.02 Å shorter moved one molecule's Hf 4f by 0.22 eV.", "substrate": {"about": "Its own lines are of a hole in a supercell of 64 atoms of the bulk crystal, at the slab's calculated lattice. The scales' crystals have lattices of their own, so even a pure metal's line can differ a little from the one that sets its scale.", "binding_energy_eV": {"Ir 4f7/2": {"r²SCAN": 60.81, "RPBE": 60.81, "PBEsol": 60.81}}, "clean_face's_work_function_eV": {"r²SCAN": 5.71, "RPBE": 5.47, "PBEsol": 5.73}, "work_function_with_the_species_in_r²SCAN_eV": 5.79}, "lines": [{"line": "Si 2p3/2", "atom": "Si1", "which_is": "Si in ClSi, bonded to Cl, and to O and 2 Ir of the surface", "atoms_like_it_with_itself": 1, "bond_lengths_ang": {"Cl": [2.04], "surface O": [1.63], "surface Ir": [2.34, 2.35]}, "height_over_the_clean_face's_outermost_heavy_atom_ang": 0.8, "binding_energy_eV": {"r²SCAN": 100.97, "RPBE": 100.94, "PBEsol": 100.93}, "shifts": [{"from": "free SiH3Cl's Si bonded to 3 H and Cl", "eV": {"r²SCAN": -1.37, "RPBE": -1.56, "PBEsol": -1.33}, "initial-state_part_in_r²SCAN_eV": 1.69, "final-state_part_in_r²SCAN_eV": -3.06}], "in_r²SCAN": {"bader_charge_without_and_with_the_hole_e": [2.52, 1.61], "species'_gain_of_bader_electrons_with_the_hole": 1.67, "correction_for_the_hole's_images_already_included_eV": -0.02}}, {"line": "Cl 2p3/2", "atom": "Cl2", "which_is": "Cl in ClSi, bonded to Si", "atoms_like_it_with_itself": 1, "bond_lengths_ang": {"Si": [2.04]}, "height_over_the_clean_face's_outermost_heavy_atom_ang": 2.2, "binding_energy_eV": {"r²SCAN": 198.72, "RPBE": 198.8, "PBEsol": 198.76}, "shifts": [{"from": "free SiH3Cl's Cl bonded to Si", "eV": {"r²SCAN": -1.83, "RPBE": -1.95, "PBEsol": -1.79}, "initial-state_part_in_r²SCAN_eV": 0.5, "final-state_part_in_r²SCAN_eV": -2.33}], "in_r²SCAN": {"bader_charge_without_and_with_the_hole_e": [-0.72, -0.01], "species'_gain_of_bader_electrons_with_the_hole": 0.59, "correction_for_the_hole's_images_already_included_eV": -0.12}}, {"line": "Ir 4f7/2", "atom": "Ir3", "which_is": "surface Ir bonded to H and 9 Ir, and to Si of the species", "atoms_like_it_with_itself": 2, "bond_lengths_ang": {"H": [1.6], "Ir": "2.71 to 2.82", "species Si": [2.35]}, "height_over_the_clean_face's_outermost_heavy_atom_ang": -1.1, "binding_energy_eV": {"r²SCAN": 60.71, "RPBE": 60.69, "PBEsol": 60.66}, "shifts": [{"from": "the substrate's own line", "eV": {"r²SCAN": -0.1, "RPBE": -0.12, "PBEsol": -0.15}, "initial-state_part_in_r²SCAN_eV": -0.41, "final-state_part_in_r²SCAN_eV": 0.31}], "in_r²SCAN": {"bader_charge_without_and_with_the_hole_e": [-0.41, -0.53], "range_of_the_like_atoms'_initial-state_shifts_from_this_one_eV": [0.0, 0.18], "correction_for_the_hole's_images_already_included_eV": 0.0}}, {"line": "O 1s", "atom": "O4", "which_is": "surface O bonded to H, and to Si of the species", "atoms_like_it_with_itself": 1, "bond_lengths_ang": {"H": [0.97], "species Si": [1.63]}, "height_over_the_clean_face's_outermost_heavy_atom_ang": 1.8, "binding_energy_eV": {"r²SCAN": 531.33, "RPBE": 531.33, "PBEsol": 531.35}, "in_r²SCAN": {"bader_charge_without_and_with_the_hole_e": [-1.43, -0.91], "correction_for_the_hole's_images_already_included_eV": -0.06}}], "agreement_of_the_functionals": {"shifts_whose_sign_they_agree_on": 3, "shifts_whose_sign_they_disagree_on": 0, "their_mean_span": "0.15 eV, or 13% of the shifts' mean size"}, "clean_face's_top_atoms'_binding_energies_in_r²SCAN_eV": ["O bonded to 3 Ir, 0.0 Å deep: 530.22", "Ir bonded to O and 9 Ir, 1.2 Å deep: 60.71", "Ir bonded to 9 Ir, 1.3 Å deep: 60.08", "Ir bonded to 12 Ir, 3.4 Å deep: 60.88"], "structure": {"about": "In Å, with z along the outward normal. The atoms with lines are numbered, and the rest of the species and the slab's nearest atoms follow.", "cell_ang": [[10.844, 0.0, 0.0], [-5.422, 9.391, 0.0], [0.0, 0.0, 20.0]], "atoms": ["Si1 0.00 0.00 0.00", "Cl2 -1.25 0.87 1.36", "Ir3 -0.86 -1.12 -1.88", "O4 1.09 -0.68 0.99", "H 1.79 -1.21 0.59", "H -1.21 -1.57 -0.38", "H 0.96 1.96 -0.49", "Ir 0.54 1.28 -1.88", "Ir -2.28 -3.43 -2.00", "Ir 0.54 -3.46 -2.01", "Ir -3.60 -1.16 -2.00", "Ir 1.88 -1.14 -2.08", "Ir -2.22 1.30 -2.01", "Ir -0.85 -2.66 -4.24", "Ir -2.19 -0.32 -4.23", "Ir 0.49 -0.32 -4.22", "O -3.62 0.44 -0.77", "O -0.87 -4.25 -0.77"]}, "run_times": ["the ground state of a slab in VASP, in PBEsol and then RPBE and then r²SCAN (73 atoms): 1,842 s on 16 vCPUs (AMD EPYC).", "a core hole of a slab in VASP, in PBEsol and then RPBE and then r²SCAN, 4 runs (73 atoms): 1,419 to 2,537 s each on 16 vCPUs (AMD EPYC)."]}